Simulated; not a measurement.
{"subject": "Diffusion of one Ru adatom on W(110) with Ru in a quarter of its top layer", "series": ["Adatoms on W(110) with Ru in a quarter of its top layer, in which the adatom changes", "Ru adatoms on W(110), with a solute in a quarter of its top layer, in which the solute changes"], "substrate": "The cell has Ru₄W₆₀ and one adatom, in 10.95 × 10.95 Å at 109°, and is 22.2 Å high. It was cut from the bcc crystal (a = 3.162 Å in r²SCAN+rVV10), with close-packed rows along x, and its lowest 32 atoms are held. The added element's arrangement is a chosen model, p(2×2), and wasn't compared with others, such as mixed, clustered or misfitted ones. The clean slab was relaxed in each semilocal method, also from one random shake, which found nothing lower by over 0.02 eV. No other reconstruction was tried, whatever the real face does.", "method": {"r²SCAN+rVV10": "Plane-wave PAW in the DFT code, with a cutoff of 450 eV (the middle of a smooth one), 3 × 3 k-points centred on Γ, Gaussian smearing of 0.15 eV extrapolated to zero, and a dipole correction. Spin is collinear, with a free moment. Each site and saddle is converged to 0.03 eV/Å on DFT's own forces, and each saddle's DFT curvature along its path is negative or nearly zero, unless a doubt says otherwise. Forces had an SCF tolerance of 1e-6 eV an atom, which is looser than the default. Each energy had the default, and the program's search for lower electronic states.", "PBEsol": "Converged in the same way at its own lattice constant (-0.2%), with a cutoff of 420 eV. Its points began at r²SCAN+rVV10's, and it had no search of its own for other sites or paths.", "RPBE": "Converged in the same way at its own lattice constant (+1.1%), with a cutoff of 420 eV. r²SCAN+rVV10's points didn't give its barriers, so it had a search of its own, from those paths.", "search": "The learned potential PET-MAD-S v1.6.0 and then PET-OMat-S v1.0.0, corrected to this case's 21 r²SCAN+rVV10 points, proposed the structures. From 14 unlike places it found 2 sites and traced 3 paths between sites, and 2 exchanges with one surface atom, of which DFT followed the lowest if it came within about 0.6 eV of the hops. Every energy here is DFT's, but which sites a saddle joins, and the stability of each point in other directions, rest on that corrected potential. An exchange that DFT didn't follow can still end far below the adatom's lowest site.", "left_out": "The energies have no zero-point or thermal part, and no spin–orbit coupling. The cell is neutral, and the surface has no defects but those named."}, "known_errors": ["No measurement on a strained, capped, alloyed or partly covered metal was compared. Against 87 measured barriers on flat faces, mostly of metals, r²SCAN+rVV10's median error is 26% (0.08 eV), more often too high than too low, which misses our mark of 20%. Between cases that share an adatom or a substrate and differ by over 0.1 eV, it has the right order in 169 of 186 pairs, with a mean error of 47% of the mean difference. The measurements have errors too, and those of different laboratories sometimes differ severalfold. On the 67 that all three have, the median errors are 25% in r²SCAN+rVV10, 26% in PBEsol and 19% in RPBE.", "Against 26 measured adsorption energies of metal atoms, nearly all on metals, r²SCAN+rVV10's median error is 26% (0.53 eV; always guessing the measured median gives 15%), and it binds too strongly in 21. That misses our mark of 10%.", "A harder search from other starts, begun on another potential, was made for 24 random cases of this sort. It changed none of 31 barriers by over 0.03 eV, and 2 more had a value in only one of the searches. Rearranged structures are only met by chance, and it met one over 0.1 eV below the usual search's lowest in 1 of those cases. In one its lowest site was 1.6 eV (20%) higher.", "In 15 random cases on flat metals, two more layers with a finer k-mesh and more vacuum changed barriers by a mean of 0.01 eV (2% of their mean size) and at most 0.03 eV, and adsorption energies by a mean of 0.04 eV (1% or less of their mean size) and at most 0.14 eV. In 1 case the larger cell gave no barrier. In one more the two cells' lowest sites were unlike structures, 2.8 eV apart.", "In 11 random cases on flat metals, a wider cell changed barriers by a mean of 0.01 eV (3% of their mean size) and at most 0.07 eV, and adsorption energies by a mean of 0.04 eV (1% of their mean size) and at most 0.11 eV. In one more the two cells' lowest sites were unlike structures, 1.1 eV apart."], "meanings": "An adsorption energy is from the clean slab and the free atom, and is negative where the atom binds. A barrier for hopping is the highest saddle on the lowest route that was found from the adatom's lowest site to a copy of it, less that site's energy. A structure counts as rearranged, and not as a site, if an atom of the slab has left its place, or if the adatom lies over 2 Å below where it would touch the slab from above (by covalent radii).", "energies_eV": {"barrier for hopping, in the easiest direction": {"r²SCAN+rVV10": 1.006, "PBEsol": 0.999, "RPBE": 0.993}, "adsorption energy": {"r²SCAN+rVV10": -6.553, "PBEsol": -7.465, "RPBE": -6.063}}, "agreement_between_methods": ["The barrier for hopping spans 0.013 eV among these 3 methods, or 1% of their mean size.", "The adsorption energy spans 1.402 eV among these 3 methods, or 21% of their mean size.", "They agree on the sign of each energy that more than one of them gives."], "rates_per_second": {"about": "At 25, 100, 250 and 400 °C, for crossing one copy of that saddle from the site that its barrier counts from, by transition-state theory with no tunnelling or recrossing. Every method takes r²SCAN+rVV10's prefactors, which treat the adatom alone, on a held slab, as a quantum harmonic oscillator. The prefactors haven't been checked against measurements, and an error of 0.1 eV in a barrier changes a rate 49-fold at 25 °C and 5.6-fold at 400 °C.", "hopping, in the easiest direction": {"prefactor": "1.6e12, 1.5e12, 1.5e12, 1.5e12 (from vibrations of 1.4, 4.0 and 7.3 THz at the site, and 3.9 and 6.9 THz across the saddle)", "r²SCAN+rVV10": "1.5e-5, 4.0e-2, 3.1e2, 4.5e4", "PBEsol": "2.0e-5, 5.0e-2, 3.7e2, 5.1e4", "RPBE": "2.5e-5, 6.0e-2, 4.2e2, 5.7e4", "fastest_over_slowest": "1.7, 1.5, 1.3, 1.3"}}, "routes_in_r²SCAN+rVV10": {"barrier for hopping, in the easiest direction": "Routes of this height span the whole plane. On the corrected potential one of them has 2 moves, of 2.8 and 2.7 Å, and advances by (1.8, -5.2) Å."}, "sites_and_saddles_in_r²SCAN+rVV10": {"lowest site": {"place": "a long bridge (the lattice's own site)", "nearest_neighbours_A": "2 W at 2.36", "height_over_the_clean_slab's_outermost_atom_A": 1.78, "most_displaced_atom_of_the_slab": "Ru, by 0.08 Å", "adatom's_Bader_charge_e": -0.55, "adatom's_Hirshfeld_moment_muB": 0.0, "change_in_the_work_function_eV": -0.37, "atoms_around_the_adatom_A": "Ru 0.00 0.00 0.00; W -0.92 -1.32 -1.73; W 0.93 1.31 -1.73; W -1.82 1.28 -1.77; Ru 1.87 -1.32 -1.83; W 0.02 -0.01 -3.94"}, "saddle of the hop": {"energy_over_the_lowest_site_eV": 1.006, "place": "a short bridge", "nearest_neighbours_A": "1 W at 2.30, 1 W at 2.37", "height_over_the_clean_slab's_outermost_atom_A": 1.83, "most_displaced_atom_of_the_slab": "W, by 0.11 Å", "adatom's_Bader_charge_e": -0.48, "adatom's_Hirshfeld_moment_muB": 0.57, "cell's_moment_muB": 0.72, "change_in_the_work_function_eV": -0.3, "adatom's_rough_share_of_the_motion_along_the_path": 0.93, "atoms_around_the_adatom_A": "Ru 0.00 0.00 0.00; W 0.61 -1.32 -1.78; W -0.31 1.43 -1.86; Ru -2.17 -1.26 -1.90; W 2.42 1.30 -1.77; W -3.03 1.33 -1.80; Ru 3.37 -1.27 -1.93; W -1.21 0.03 -4.00"}, "other site 1": {"energy_over_the_lowest_site_eV": 0.337, "place": "a long bridge (the lattice's own site)", "nearest_neighbours_A": "1 W at 2.39, 1 Ru at 2.45, 1 W at 2.64, 1 W at 2.65", "height_over_the_clean_slab's_outermost_atom_A": 1.59, "most_displaced_atom_of_the_slab": "Ru, by 0.30 Å", "adatom's_Bader_charge_e": -0.53, "adatom's_Hirshfeld_moment_muB": 0.0, "change_in_the_work_function_eV": -0.28, "atoms_around_the_adatom_A": "Ru 0.00 0.00 0.00; W 1.04 1.46 -1.58; Ru -1.06 -1.50 -1.62; W -1.71 1.30 -1.55; W 1.79 -1.18 -1.55; W 0.03 0.04 -3.73; W -3.65 -1.28 -1.59; W 0.01 -3.87 -1.59"}}, "in_the_other_searches": {"RPBE": {"lowest site": {"place": "a long bridge (the lattice's own site)", "nearest_neighbours_A": "2 W at 2.40, 1 W at 2.83", "size_of_the_adatom's_moment_muB": 0.0}, "saddle of the easiest hop": {"place": "a short bridge", "nearest_neighbours_A": "1 W at 2.30, 1 Ru at 2.43", "size_of_the_adatom's_moment_muB": 0.0}}}, "clean_surface": {"work_function_eV": {"r²SCAN+rVV10": 4.9, "PBEsol": 4.85, "RPBE": 4.6}, "top_layer's_d_band_centre_from_the_Fermi_level_eV": {"r²SCAN+rVV10": {"Ru": -1.54, "W": -0.11}}}, "free_atom": {"moment_muB": {"r²SCAN+rVV10": 4.0, "PBEsol": 4.0, "RPBE": 4.0}}, "run_times": ["r²SCAN+rVV10 relaxation of a bulk metal in the DFT code (1 atoms): 9 s on 8 vCPUs (AMD EPYC).", "r²SCAN+rVV10 relaxation of a clean slab (64 atoms): 414 s on 16 vCPUs (AMD EPYC).", "search for sites and paths on the learned potential PET-MAD-S v1.6.0 (65 atoms): 439 s on 8 vCPUs (AMD EPYC).", "r²SCAN+rVV10 single points that steer the search in the DFT code, 6 runs (65 atoms): 123 to 599 s each on 16 vCPUs (AMD EPYC, Intel Xeon).", "search for sites and paths on the learned potential PET-OMat-S v1.0.0, corrected to the DFT points so far, 6 runs (65 atoms): 108 to 338 s each on 8 vCPUs (AMD EPYC).", "r²SCAN+rVV10 points that settle a minimum, and its search for lower states, in the DFT code, 2 runs (65 atoms): 543 to 804 s each on 16 vCPUs (AMD EPYC).", "r²SCAN+rVV10 points that settle a saddle, and its search for lower states, in the DFT code, 2 runs (65 atoms): 584 to 1,076 s each on 16 vCPUs (AMD EPYC, AMD EPYC 9755).", "r²SCAN+rVV10 single point of a clean slab, with the search for lower states, in the DFT code (64 atoms): 880 s on 16 vCPUs (Intel Xeon).", "r²SCAN+rVV10 states of a free atom in the DFT code (1 atoms): 40 s on 8 vCPUs (AMD EPYC).", "r²SCAN+rVV10 single points for the adatom's vibrations in the DFT code, 2 runs (65 atoms): 233 to 522 s each on 16 vCPUs (AMD EPYC).", "PBEsol relaxation of a bulk metal in the DFT code (1 atoms): 8 s on 8 vCPUs (AMD EPYC).", "PBEsol relaxation of a clean slab, 2 runs (64 atoms): 58 to 376 s each on 16 vCPUs (AMD EPYC, Intel Xeon).", "PBEsol single point of a clean slab, with the search for lower states, in the DFT code (64 atoms): 487 s on 16 vCPUs (AMD EPYC 9755).", "PBEsol states of a free atom in the DFT code (1 atoms): 14 s on 8 vCPUs (AMD EPYC).", "PBEsol points that settle a minimum, and its search for lower states, in the DFT code (65 atoms): 948 s on 16 vCPUs (Intel Xeon).", "PBEsol points that settle a saddle, and its search for lower states, in the DFT code, 2 runs (65 atoms): 473 to 729 s each on 16 vCPUs (AMD EPYC, AMD EPYC 9755).", "RPBE relaxation of a bulk metal in the DFT code (1 atoms): 7 s on 8 vCPUs (AMD EPYC).", "RPBE relaxation of a clean slab, 2 runs (64 atoms): 75 to 306 s each on 16 vCPUs (AMD EPYC, Intel Xeon).", "RPBE single point of a clean slab, with the search for lower states, in the DFT code (64 atoms): 304 s on 16 vCPUs (AMD EPYC).", "RPBE states of a free atom in the DFT code (1 atoms): 16 s on 8 vCPUs (AMD EPYC).", "RPBE points that settle a minimum, and its search for lower states, in the DFT code, 2 runs (65 atoms): 322 to 388 s each on 16 vCPUs (AMD EPYC).", "RPBE points that settle a saddle, and its search for lower states, in the DFT code, 2 runs (65 atoms): 470 to 515 s each on 16 vCPUs (AMD EPYC).", "RPBE single points that steer the search in the DFT code, 4 runs (65 atoms): 118 to 356 s each on 16 vCPUs (AMD EPYC, Intel Xeon)."]}